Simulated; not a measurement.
{"formula": "Rb2NaU2O7", "space_group": "Cmcm", "property": "electric field gradients and quadrupole couplings", "method": {"name": "r²SCAN+U (U = 1 eV on uranium)", "program": "dft", "known_error": "In our tests on 74 crystals, none a known magnet or with a U, 83 quadrupole couplings lay typically 10% from the measured ones, but small ones can be far off, and in four salts with nearly degenerate d orbitals Fe's Mössbauer splittings were mostly 1.6 to 3 times too large."}, "notes": ["The gradients are for atoms at rest. Vzz is the tensor's principal value of largest size. A coupling is the size of eQVzz/h, for the isotope's tabulated quadrupole moment Q (Stone, IAEA, INDC(NDS)-0833, 2021). A site's number counts its element's sites in the structure's order.", "Spin–orbit coupling is left out, which can move the gradients at and beside U. In our tests it moved some heavy elements' by next to nothing, and Bi's in Bi₂Se₃ by over half.", "The gradients are those of the magnetic state, whose order, uneven filling of the orbitals or slight distortion can give a site a gradient or an asymmetry that the structure's symmetry forbids. Where it makes a site's atoms differ, the largest is given. An NQR line leaves out the hyperfine field of that order, which would split it.", "The remaining notes are on the crystal's structure and ground state.", "The ground state's moments on uranium are the spins alone, without the orbital moments that spin–orbit coupling brings. The real moments on uranium, and their order, may be quite different, or they may vanish.", "In our tests on UO₂, CeO₂ and CeF₃, the gap in r²SCAN+U was about 1 to 3 eV too narrow (against the measured gaps in Chen and Kaltsoyannis, J. Phys. Chem. C 126, 11426, 2022; Lukens et al., Chemical Science, 2023; and Itoh et al., Journal of Luminescence, 2009).", "With spin–orbit coupling a gap in r²SCAN+U is usually too narrow, so it needn't be nearer the real one than the gap without.", "r²SCAN+U can choose the wrong magnetic order, or give one to a crystal that really has none.", "With a U, an order of the f orbitals can distort a crystal far more than it really does."], "caution": "Some of these results are doubtful; see the notes after them.", "structure": {"cell": {"a": 6.106, "b": 22.563, "c": 6.095}, "sites": [["Rb", "4c", 0, 0.0585, 0.25], ["Rb", "4c", 0, 0.4411, 0.25], ["Na", "4c", 0, 0.2406, 0.25], ["U", "4c", 0, 0.6555, 0.25], ["U", "4c", 0, 0.8427, 0.25], ["O", "4c", 0, 0.5677, 0.25], ["O", "4c", 0, 0.7515, 0.25], ["O", "4c", 0, 0.9294, 0.25], ["O", "16h", 0.2428, 0.16, 0.5011]], "relaxed_in": "r²SCAN+U (U = 1 eV on uranium)", "starting_structure": "a calculated one from the Alexandria database"}, "values": {"sites": {"Rb1": {"Vzz_1e21_V_per_m2": 0.86, "asymmetry": 0.34, "isotope": "87Rb", "quadrupole_coupling_size_MHz": 2.77, "highest_NQR_line_MHz": 1.41}, "Rb2": {"Vzz_1e21_V_per_m2": -1.43, "asymmetry": 0.94, "isotope": "87Rb", "quadrupole_coupling_size_MHz": 4.62, "highest_NQR_line_MHz": 2.62}, "Na": {"Vzz_1e21_V_per_m2": -0.056, "asymmetry": 0.49, "Vzz_axis": "along b", "isotope": "23Na", "quadrupole_coupling_size_MHz": 0.142, "highest_NQR_line_MHz": 0.074}, "U1": {"Vzz_1e21_V_per_m2": null}, "U2": {"Vzz_1e21_V_per_m2": null}, "O1": {"Vzz_1e21_V_per_m2": -0.32, "asymmetry": 0.11, "isotope": "17O", "quadrupole_coupling_size_MHz": 0.2, "highest_NQR_line_MHz": 0.06}, "O2": {"Vzz_1e21_V_per_m2": 3.11, "asymmetry": 0.01, "isotope": "17O", "quadrupole_coupling_size_MHz": 1.92, "highest_NQR_line_MHz": 0.577}, "O3": {"Vzz_1e21_V_per_m2": 1.4, "asymmetry": 0.09, "isotope": "17O", "quadrupole_coupling_size_MHz": 0.866, "highest_NQR_line_MHz": 0.259}, "O4": {"Vzz_1e21_V_per_m2": 1.54, "asymmetry": 0.96, "isotope": "17O", "quadrupole_coupling_size_MHz": 0.955, "highest_NQR_line_MHz": 0.254}}}, "ground_state": {"method": "r²SCAN+U", "program": "dft", "energy_above_hull_meV_per_atom": 66, "magnetic_order": "ferromagnetic"}, "notes_on_the_results": {"notes": ["In 10²¹ V/m², Vzz comes out as +5.36 (asymmetry 0.80) at U1 and +14.7 (asymmetry 0.76) at U2. That isn't given as a value, since the f shell may be partly filled, and this calculation can't be relied on for which of its orbitals are filled.", "Where the asymmetry is near 1, Vzz's sign and axis say little.", "The remaining notes are on the crystal's structure and ground state.", "The crystal's relaxation began in space group I4/mmm with 12 atoms in the primitive cell, and didn't keep that symmetry.", "The electrons with a U may settle in several states, and this is the lowest that a search found in this cell."]}, "run_times": {"this_property": ["r²SCAN+U single point with electric field gradients (24 atoms, 100 k-points, spin-polarised): 75 s on 16 vCPUs (Intel Xeon)."]}}